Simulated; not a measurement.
{"formula": "Ti4NbIn3", "space_group": "I4/mmm", "property": "electric field gradients and quadrupole couplings", "method": {"name": "r²SCAN", "program": "dft", "known_error": "In our tests on 74 crystals, 83 quadrupole couplings of various elements lay typically 10% from the measured ones, and within 25% four times in five, though small ones can be far off."}, "notes": ["The gradients are for atoms at rest. Vzz is the tensor's principal value of largest size. A coupling is the size of eQVzz/h, for the isotope's tabulated quadrupole moment Q (Stone, IAEA, INDC(NDS)-0833, 2021). A site's number counts its element's sites in the structure's order.", "Spin–orbit coupling is left out, which can move the gradients at and beside In. In our tests it moved some heavy elements' by next to nothing, and Bi's in Bi₂Se₃ by over half."], "caution": "Some of these results are doubtful; see the notes after them.", "values": {"sites": {"Ti": {"Vzz_1e21_V_per_m2": -2.77, "asymmetry": 0.25, "isotope": "49Ti", "quadrupole_coupling_size_MHz": 16.5, "highest_NQR_line_MHz": 3.52}, "Nb": {"Vzz_1e21_V_per_m2": 1.83, "asymmetry": 0.0, "isotope": "93Nb", "quadrupole_coupling_size_MHz": 14.2, "highest_NQR_line_MHz": 2.36}, "In1": {"Vzz_1e21_V_per_m2": 6.37, "asymmetry": 0.0, "Vzz_axis": "along c", "isotope": "115In", "quadrupole_coupling_size_MHz": 119, "highest_NQR_line_MHz": 19.8}, "In2": {"Vzz_1e21_V_per_m2": -6.05, "asymmetry": 0.0, "Vzz_axis": "along c", "isotope": "115In", "quadrupole_coupling_size_MHz": 113, "highest_NQR_line_MHz": 18.8}}}, "structure": {"cell": {"a": 4.612, "c": 13.873}, "sites": [["Ti", "8g", 0, 0.5, 0.1194], ["Nb", "2a", 0, 0, 0], ["In", "2b", 0, 0, 0.5], ["In", "4e", 0, 0, 0.2437]], "relaxed_in": "r²SCAN", "starting_structure": "a calculated one from the Alexandria database"}, "ground_state": {"method": "r²SCAN", "program": "dft", "energy_above_hull_meV_per_atom": 6, "magnetic_order": "none"}, "notes_on_the_results": {"notes": ["By Löwdin's projections, In1's p orbital along the axis of Vzz holds 0.84 electrons, and the two across it 0.95 each on average; In2's p orbital along the axis of Vzz holds 0.94 electrons, and the two across it 0.83 each on average. These counts move charge from anions to cations, so they compare only between sites with like neighbours, and to about 0.03 electron. In our tests an imbalance of under 0.2 electron followed the gradient poorly.", "At Ti and Nb, a coarser mesh of k-points may change the gradient by up to a quarter, or by 0.04 × 10²¹ V/m² where it is small."]}, "run_times": {"this_property": ["r²SCAN single point with electric field gradients (8 atoms, 2,700 k-points): 12 s on 16 vCPUs (AMD EPYC).", "r²SCAN single point with electric field gradients (8 atoms, 1,200 k-points): 18 s on 4 vCPUs (AMD EPYC).", "r²SCAN single point (8 atoms, 800 k-points): 20 s on 4 vCPUs (AMD EPYC).", "Together these used 5.7 vCPU-minutes."]}}